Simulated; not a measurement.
{"formula": "LaAsP4", "space_group": "P2_1/m", "property": "electric field gradients and quadrupole couplings", "method": {"name": "r²SCAN", "program": "dft", "known_error": "In our tests on 74 crystals, 83 quadrupole couplings of various elements lay typically 10% from the measured ones, and within 25% four times in five, though small ones can be far off."}, "notes": ["The gradients are for atoms at rest. Vzz is the tensor's principal value of largest size. A coupling is the size of eQVzz/h, for the isotope's tabulated quadrupole moment Q (Stone, IAEA, INDC(NDS)-0833, 2021). A site's number counts its element's sites in the structure's order."], "caution": "The crystal's structure or ground state is in some doubt; see the notes after the results.", "structure": {"cell": {"a": 5.132, "b": 9.862, "c": 5.597, "beta": 102.21}, "sites": [["La", "2e", 0.0085, 0.25, 0.1488], ["As", "2e", 0.7101, 0.25, 0.5921], ["P", "4f", 0.2975, 0.0265, 0.8989], ["P", "4f", 0.3803, 0.0841, 0.5507]], "relaxed_in": "r²SCAN", "starting_structure": "a calculated one, made by putting other elements into a structure from the Materials Project or the Crystallography Open Database and relaxing it with the learned potential PET-OMat"}, "values": {"sites": {"La": {"Vzz_1e21_V_per_m2": 8.8, "asymmetry": 0.3, "isotope": "139La", "quadrupole_coupling_size_MHz": 43.9, "highest_NQR_line_MHz": 9.31}, "As": {"Vzz_1e21_V_per_m2": -29.4, "asymmetry": 0.36, "Vzz_axis": "along c", "isotope": "75As", "quadrupole_coupling_size_MHz": 221, "highest_NQR_line_MHz": 113}, "P1": {"Vzz_1e21_V_per_m2": -10.3, "asymmetry": 0.77}, "P2": {"Vzz_1e21_V_per_m2": -8.37, "asymmetry": 0.1}}}, "ground_state": {"method": "r²SCAN", "program": "dft", "energy_above_hull_meV_per_atom": 4, "magnetic_order": "none"}, "notes_on_the_results": {"notes": ["By Löwdin's projections, As's p orbital along the axis of Vzz holds 1.52 electrons, and the two across it 1.00 each on average. These counts move charge from anions to cations, so they compare only between sites with like neighbours, and to about 0.03 electron. In our tests such counts followed large changes of a gradient, but not always those of about 10%.", "The remaining notes are on the crystal's structure and ground state.", "In r²SCAN, a gap as narrow as this crystal's is often half the real one, or less."]}, "run_times": {"this_property": ["r²SCAN single point with electric field gradients (12 atoms, 144 k-points): 15 s on 4 vCPUs (AMD EPYC).", "r²SCAN single point (12 atoms, 144 k-points): 20 s on 4 vCPUs (AMD EPYC).", "Together these used 2.3 vCPU-minutes."]}}